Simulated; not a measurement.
{"formula": "Ba3(BO3)Br3", "space_group": "P-1", "property": "band gap", "method": {"name": "HSE06, without phonons or spin–orbit coupling, but for the values that name the coupling", "program": "dft", "known_error": "In our tests on crystals other than halides to which it gave 4 to 6 eV, HSE06 missed 14 measured band gaps by 0.4 eV on average, nearly always too narrow, and 28 edges of absorption by as much, either way."}, "notes": ["Coordinates of k are in the reciprocal axes of the conventional cell."], "values": {"band_gap_eV": 5.5, "gap_type": "indirect", "valence_top_at": "zone-boundary point k = (0, 0, 0.5)", "conduction_bottom_at": "Γ", "least_direct_gap_eV": 5.54, "least_direct_gap_at": "Γ", "band_gap_with_spin_orbit_eV": 5.5}, "structure": {"cell": {"a": 9.222, "b": 9.263, "c": 12.924, "alpha": 92.62, "beta": 98.49, "gamma": 116.28}, "sites": [["Ba", "2i", 0.1195, 0.9732, 0.7498], ["Ba", "2i", 0.1398, 0.5044, 0.3936], ["Ba", "2i", 0.2218, 0.4504, 0.0757], ["Ba", "2i", 0.2547, 0.0741, 0.4791], ["Ba", "2i", 0.3271, 0.4882, 0.7343], ["Ba", "2i", 0.3412, 0.0141, 0.1432], ["B", "2i", 0.0766, 0.2566, 0.5515], ["B", "2i", 0.2368, 0.2408, 0.2418], ["O", "2i", 0.0159, 0.1771, 0.4503], ["O", "2i", 0.0774, 0.4032, 0.5768], ["O", "2i", 0.132, 0.311, 0.2395], ["O", "2i", 0.1488, 0.1947, 0.6267], ["O", "2i", 0.1975, 0.094, 0.2806], ["O", "2i", 0.3709, 0.3075, 0.1929], ["Br", "1a", 0, 0, 0], ["Br", "1h", 0.5, 0.5, 0.5], ["Br", "2i", 0.0235, 0.6545, 0.1608], ["Br", "2i", 0.2821, 0.7821, 0.9117], ["Br", "2i", 0.3636, 0.8113, 0.6083], ["Br", "2i", 0.3861, 0.2894, 0.9298], ["Br", "2i", 0.4493, 0.7624, 0.2907]], "relaxed_in": "r²SCAN+rVV10", "starting_structure": "a calculated one from the Materials Project"}, "ground_state": {"method": "r²SCAN+rVV10", "program": "dft", "energy_above_hull_meV_per_atom": 0, "band_gap_eV": 4.55, "magnetic_order": "none"}, "notes_on_the_results": {"notes": ["At their nearest, the two edges' k-points lie 0.25 Å⁻¹ apart.", "Spin–orbit coupling doesn't change the gap in r²SCAN on this structure, and so is taken not to change HSE06's."]}, "run_times": {"this_property": ["HSE06 single point with band energies (40 atoms, 6 k-points, bands at 6 k-points): 41 s on 32 vCPUs (AMD EPYC).", "r²SCAN single point, 2 runs (40 atoms): 13 s (12 k-points) and 22 s (48 k-points) on 16 vCPUs (AMD EPYC).", "r²SCAN single point with band energies, 2 runs (40 atoms, 12 k-points): 22 s (bands at 29 k-points) and 76 s (bands at 95 k-points) on 16 vCPUs (AMD EPYC).", "r²SCAN+SOC single point with band energies (40 atoms, 12 k-points, with a search for the band edges over many further k-points): 77 s on 16 vCPUs (AMD EPYC).", "Together these used 78 vCPU-minutes.", "Of these, the runs added for a study of the band edges with spin–orbit coupling (methods run: r²SCAN, r²SCAN+SOC) used 56 vCPU-minutes.", "A calculation may also rest on runs that weren't added for it."]}}